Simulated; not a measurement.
{"formula": "SrSe", "space_group": "Fm-3m", "property": "relaxed structure and ground state", "method": {"name": "r²SCAN-L", "program": "VASP 6.6.1", "in_general": "The crystal is relaxed with density functional theory in VASP, a plane-wave PAW code, using r²SCAN-L, a meta-GGA functional that takes the density's Laplacian in place of the orbitals' kinetic energy, with spin. DFT starts from a learned potential's guess (PET-MAD or PET-OMat) where that lies near the starting structure, and from the starting structure too where the guess goes far. A few collinear magnetic orders are tried wherever a moment survives, and the relaxation keeps the starting symmetry unless such an order lowers it. All this is at 0 K, for perfectly ordered crystals, without zero-point energy, spin–orbit coupling, a Hubbard U or long-range dispersion forces. VASP gives the energies, forces and stresses, and our own optimiser moves the atoms and the cell, with the stress corrected for the finite cutoff. With moments it converges badly in VASP at these settings. In our tests on 16 small magnets a tenth of its runs failed, and only four crystals had a result after four or more hours on 16 CPUs. Four elements that it doesn't take here converged in it to energies that seem too low by over 0.1 eV per atom, and a compound could do the same.", "caveats": ["In our tests this functional took one or more elements, which it isn't run on, to energies that seem too low by over 0.1 eV per atom. A compound could do the same."]}, "values": {"volume_Å3_per_atom": 30.59, "density_g_per_cm3": 4.52, "formation_energy_eV_per_atom": -2.277, "band_gap_eV": 2.54, "least_direct_gap_eV": 3.09, "magnetic_order": "none"}, "structure": {"cell": {"a": 6.255}, "sites": [["Sr", "4a", 0, 0, 0], ["Se", "4b", 0.5, 0.5, 0.5]], "relaxed_in": "r²SCAN-L", "starting_structure": "a measured one from the Crystallography Open Database", "before_relaxation": {"space_group": "Fm-3m", "cell": {"a": 6.23}, "sites": [["Sr", "4a", 0, 0, 0], ["Se", "4b", 0.5, 0.5, 0.5]]}}, "measured": ["Measured at an unlisted temperature: a = 6.230 Å (Wyckoff, Crystal Structures, volume 1, 1963; COD 9008729). The relaxed volume is 1.2% larger."], "notes_on_the_results": {"notes": ["Relaxed SrSe: space group Fm-3m, 2 atoms in the primitive cell, 30.59 Å³ per atom, 4.52 g/cm³", "Neighbours: Sr has 6 Se at 3.13 Å [SrSe₆ octahedron]. Se has 6 Sr at 3.13 Å.", "Formation energy: −2.277 eV per atom, from fcc Sr (space group Fm-3m) and trigonal Se (space group P3_121).", "Magnetism: no moments survive from a start with parallel spins.", "Band gap (r²SCAN-L): 2.54 eV, indirect, from Γ to X. The least direct gap is 3.09 eV, at X."]}, "run_times": {"this_calculation": ["VASP, r²SCAN-L single point, 2 runs (2 atoms): 65 s (4×4×4 k-mesh, spin-polarised, light settings) and 72 s (7×7×7 k-mesh) on 4 vCPUs (Intel Xeon).", "The learned potential PET-OMat, finite-difference Hessian to precondition DFT's relaxation (2 atoms): 10 s on 4 vCPUs (AMD EPYC).", "VASP, r²SCAN-L relaxation (2 atoms, 4×4×4 k-mesh, 3 steps): 67 s on 4 vCPUs (Intel Xeon).", "VASP, r²SCAN-L single point with band energies (2 atoms, 5×5×5 k-mesh, bands at 52 k-points): 67 s on 4 vCPUs (Intel Xeon).", "Together these used 19 vCPU-minutes."]}}